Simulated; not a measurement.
{"formula": "Ba3Cr2O8", "space_group": "R-3m", "property": "relaxed structure and ground state", "method": {"name": "PBE0", "program": "dft", "in_general": "The crystal is relaxed with density functional theory in a plane-wave PAW code, using PBE0, a hybrid functional with a quarter of exact exchange, with spin. DFT starts from a learned potential's guess (PET-MAD or PET-OMat) where that lies near the starting structure, and from the starting structure too where the guess goes far. A few collinear magnetic orders are tried wherever a moment survives, and the relaxation keeps the starting symmetry unless such an order lowers it. All this is at 0 K, for perfectly ordered crystals, without zero-point energy, spin–orbit coupling, a Hubbard U or long-range dispersion forces. Here r²SCAN relaxes each crystal first and searches its magnetic orders. PBE0 then relaxes it again on a coarser k-mesh, and its energy is corrected to the usual mesh by the change that r²SCAN shows between the two. In HSE06, where we tested it, that leaves an error of about 2 meV per atom in an insulator, and up to 20 in a metal. Where both functionals give a crystal no moments and a gap of over 0.15 eV, and r²SCAN shows that the coarser mesh displaces its structure, that is corrected in the same way."}, "structure": {"cell": {"a": 5.759, "c": 21.302}, "sites": [["Ba", "3a", 0, 0, 0], ["Ba", "6c", 0, 0, 0.2062], ["Cr", "6c", 0, 0, 0.4069], ["O", "6c", 0, 0, 0.3287], ["O", "18h", 0.1595, 0.8405, 0.5662]], "relaxed_in": "PBE0", "starting_structure": "a measured one from the Crystallography Open Database", "before_relaxation": {"space_group": "R-3m", "cell": {"a": 5.745, "c": 21.388}, "sites": [["Ba", "3a", 0, 0, 0], ["Ba", "6c", 0, 0, 0.2059], ["Cr", "6c", 0, 0, 0.407], ["O", "6c", 0, 0, 0.3287], ["O", "18h", 0.1617, 0.8383, 0.5654]]}}, "values": {"volume_Å3_per_atom": 15.69, "density_g_per_cm3": 5.24, "formation_energy_eV_per_atom": -2.479, "band_gap_eV": 2.97, "least_direct_gap_eV": 2.97, "magnetic_order": "antiferromagnetic", "net_spin_moment_μB_per_formula_unit": 0.0, "largest_atomic_spin_moment_μB": 0.75}, "measured": ["Measured at an unlisted temperature: a = 5.745 Å and c = 21.388 Å (Aczel et al., Acta Crystallographica E, 2007; COD 2216715). The relaxed volume is 0.1% larger. In the measured cell, the relaxed fractional coordinates put every atom within 0.03 Å of its measured place."], "notes_on_the_results": {"notes": ["Relaxed Ba₃Cr₂O₈: space group R-3m, 13 atoms in the primitive cell, 15.69 Å³ per atom, 5.24 g/cm³", "Neighbours: Ba1 has 12 O (6 at 2.76 and 6 at 3.33 Å). Ba2 has 10 O (1 at 2.61, 3 at 2.84 and 6 at 2.94 Å). Cr has 4 O (1 at 1.67 and 3 at 1.69 Å) [CrO₄ tetrahedron]. O1 has 1 Cr at 1.67 Å and 4 Ba (1 at 2.61 and 3 at 3.33 Å). O2 has 1 Cr at 1.69 Å and 4 Ba (1 at 2.76, 1 at 2.84 and 2 at 2.94 Å). The shortest Ba–Cr distance is 3.52 Å, Ba–Ba 3.73 Å and Cr–Cr 3.97 Å.", "Formation energy: −2.479 eV per atom, from bcc Ba (space group Im-3m), antiferromagnetic bcc Cr (space group Im-3m) and O₂ molecules.", "Magnetism: undecided, since PBE0 can't rank its best parallel and opposed orders. The results here are for the one that is antiferromagnetic, with no net moment. Spins are opposed in all of the Cr–Cr pairs at 3.97 Å and in none at 4.57 Å. The spins form (001) layers 3.1 to 4.0 Å apart, two up and two down. The moments within atomic spheres, whose radii are about 0.4 of each atom's shortest bond and so grow with it, are Cr ±0.75 μB. r²SCAN searched the magnetic orders from 24 collinear starts, and its best with opposed spins was then relaxed in PBE0, as were parallel spins. In PBE0 it lies 0.6 meV per Cr below them, which is too little to rank them. The order that can't be ranked against this one has a net moment.", "This order strains the crystal by up to 0.2% and shifts atoms by up to 0.04 Å, which is averaged out in the structure above.", "r²SCAN had relaxed the crystal to 15.68 Å³ per atom.", "Band gap (PBE0): 2.97 eV, direct. That is in the zone of the magnetic cell, which is twice as large as the crystal's primitive cell and folds its bands. On this structure r²SCAN's gap is 0.17 eV, and direct."]}, "run_times": {"this_calculation": ["r²SCAN single point, 17 runs: from 4 s (13 atoms, 108 k-points, light settings) to 43 s (13 atoms, 108 k-points, spin-polarised, light settings) on 4 vCPUs, summing to 5.8 min.", "r²SCAN single point, 22 runs (spin-polarised): from 6 s (13 atoms, 108 k-points, light settings) to 65 s (26 atoms, 120 k-points) on 16 vCPUs, summing to 6.6 min.", "r²SCAN relaxation, 5 runs (13 atoms, spin-polarised): from 42 s (196 k-points, 6 steps) to 3.1 min (100 k-points, 14 steps) on 16 vCPUs, summing to 10 min.", "PBE0 single point, 7 runs (spin-polarised): from 80 s (13 atoms, 50 k-points) to 8.6 min (26 atoms, 25 k-points) on 16 vCPUs, summing to 29 min.", "PBEsol+U single point, 9 runs (spin-polarised): from 7 s (13 atoms, 15 k-points) to 36 s (26 atoms, 9 k-points) on 4 vCPUs, summing to 2.4 min.", "PBEsol+U search for the lowest filling of the orbitals, 3 runs (spin-polarised, light settings): from 96 s (13 atoms, 16 k-points) to 1.8 min (13 atoms, 15 k-points) on 4 vCPUs, summing to 5.1 min.", "PBE0 relaxation, 2 runs (spin-polarised, 6 steps): 9.2 min (13 atoms, 50 k-points) and 38 min (26 atoms, 25 k-points) on 16 vCPUs.", "r²SCAN single point with band energies, 2 runs (26 atoms, 120 k-points, spin-polarised): 88 s (bands at 20 k-points) and 2.6 min (bands at 102 k-points) on 16 vCPUs.", "PBE0 single point with band energies (26 atoms, 30 k-points, bands at 4 k-points, spin-polarised): 8.6 min on 16 vCPUs (AMD EPYC).", "Together these used 29 vCPU-hours."]}}